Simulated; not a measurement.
{"formula": "Al2Mo3O12", "space_group": "Pbcn", "property": "point defect", "of": {"defect": "O vacancy", "site": ["O", "8d", 0.2439, 0.1802, 0.4929]}, "method": {"name": "DD-RSH-CAM supercell at one k-point, with the atoms held where r²SCAN left them after a search in PBEsol, and corrected for its size, with a higher spin's energy counted from its closed shell's by a second code", "program": "VASP 6.6.1, with our DFT code for the band gap and the permittivities, our DFT code for the energy of a higher spin against its closed shell, and pydefect 0.10.1 for the correction", "known_error": "Seven anion vacancies' levels were 0.2 eV from measured ones on average. None of those checks against measurement had a state whose energy was counted from its closed shell's by a second code, as one is here."}, "notes": ["VASP then ran DD-RSH-CAM on three of the defect's structures and on the perfect cell, with the atoms held. Those are the states that were stable in r²SCAN or might become so, and the hybrid hasn't tested any other charge. The valence-band top is the perfect cell's highest level, moved by r²SCAN's step from its k-point to the true top, and the gap of 7.5 eV is DD-RSH-CAM's by our DFT code. DD-RSH-CAM's share of exact exchange falls from 100% at short range to 33% at long range, which is the inverse of the crystal's electronic permittivity, and is half way between at 0.4 Å. Where a band edge is made of d levels whose shell isn't full, DD-RSH-CAM's gap can be far too wide: by 1 to 3 eV in the monoxides from MnO to NiO (Liu et al., 2020, J. Phys.: Condens. Matter 32, 015502). In our tests it is 0.7 eV too wide in TiO₂, whose shell is empty, and in LiCoO₂, whose cobalt has no moment, it is 6.5 eV where HSE06 gives 4.2.", "The remaining notes are on the crystal's structure and ground state.", "In a wide-gap oxide of Ti, V, Nb, Ta, Mo or W, the gap in r²SCAN is typically 0 to 15% below the measured edge of absorption, by our tests."], "caution": "Some of these results are doubtful; see the notes after them.", "values": {"host_band_gap_eV": 7.47, "stable_charges": [2, 1, 0], "transition_levels": [{"charges": "+2/+1", "above_valence_band_eV": 3.58, "below_conduction_band_eV": 3.89}, {"charges": "+1/0", "above_valence_band_eV": 5.73, "below_conduction_band_eV": 1.75}]}, "structure": {"cell": {"a": 12.541, "b": 9.048, "c": 9.13}, "sites": [["Al", "8d", 0.1195, 0.2502, 0.0356], ["Mo", "4c", 0, 0.5242, 0.25], ["Mo", "8d", 0.1452, 0.1019, 0.3799], ["O", "8d", 0.0208, 0.1796, 0.4239], ["O", "8d", 0.0628, 0.3652, 0.8825], ["O", "8d", 0.0965, 0.4102, 0.1667], ["O", "8d", 0.1401, 0.0906, 0.9069], ["O", "8d", 0.1722, 0.1365, 0.1935], ["O", "8d", 0.2439, 0.1802, 0.4929]], "relaxed_in": "r²SCAN", "starting_structure": "a calculated one from the Materials Project"}, "ground_state": {"method": "r²SCAN", "program": "our DFT code", "energy_above_hull_meV_per_atom": 0, "magnetic_order": "none"}, "notes_on_the_results": {"notes": ["Charges from +2 to −2 were calculated, in a supercell of 68 atoms whose images lie 9.0 Å apart. There, at one mean-value k-point, away from Γ, VASP relaxed 17 defect structures with PBEsol, and then, with r²SCAN, the best at each charge that the defect held. A relaxation stops, often at its first step in the second functional, once it is predicted to gain under 4 meV more in the first or 8 meV in the second, and that gain is counted. One that runs out of steps may have up to 50 meV left. The size correction (after Kumagai and Oba) uses a static permittivity of 6.3 to 6.7 by axis. Of three sites it is on the one that is lowest at a charge of +2, by 0.63 and 1.13 eV in PBEsol. Its other charges were started only there, and on another site its levels may differ. Of the six sites that O has, only three were calculated.", "As the Fermi level rises through the gap, the defect's charge goes from +2 to +1, then 0. (+2/+1) lies 3.58 eV above the valence-band top and 3.89 eV below the conduction-band bottom. (+1/0) lies 5.73 eV above the valence-band top and 1.75 eV below the conduction-band bottom. No negative state was found to be stable in the gap.", "At a charge of +2, one O atom nearby moves 3.0 Å, into the empty site (so that the vacancy is then on that atom's site), and then has 1 Mo at 1.76 Å and 1 Al at 1.88 Å. At a charge of +1, with one unpaired electron and 86% of the atoms' spin on one Mo, one O atom nearby moves 2.8 Å, into the empty site (so that the vacancy is then on that atom's site), and then has 1 Mo at 1.77 Å and 1 Al at 1.92 Å. At a charge of 0, with two unpaired electrons and 81% of the atoms' spin on two Mo, one O atom nearby moves 2.8 Å, into the empty site (so that the vacancy is then on that atom's site), and then has 1 Mo at 1.82 Å and 1 Al at 1.87 Å.", "Where a closed shell's last filled and first empty orbitals lay close in energy and were at least partly localised, our DFT code relaxed it in r²SCAN both without spin and as a triplet. For the charge of 0, where they lay 0.50 eV apart, the triplet lies 0.09 eV higher than the closed shell. So the spin at 0 is unsure in r²SCAN. Our DFT code then ran DD-RSH-CAM on both spins, each held at its own structure in r²SCAN. The higher spin's energy is VASP's for the closed shell plus our DFT code's difference, and its atoms' spins are our DFT code's, by Hirshfeld's partition. In DD-RSH-CAM the triplet at 0 is 0.13 eV lower than the closed shell, and takes its place. That is too near for DD-RSH-CAM to settle the spin. No state with opposed spins and no net moment was sought.", "At a charge of 0, DD-RSH-CAM leaves a force of 2.3 eV/Å, net of any in the perfect cell, on an atom, so that state might gain up to some tenths of an eV by relaxing.", "Each charge's spin was chosen in PBEsol, unless a triplet was run as above, and at a k-point that splits degenerate levels, so a higher one may be the true one. At a charge of +2, +1 and 0 the vacancy has moved from the site that is named to a neighbouring one, which may be of another kind. Only the nearest neighbours are listed, so longer bonds may be left out."]}, "run_times": {"this_property": ["Our DFT code, r²SCAN DFPT permittivity and Born charges with their ground state (68 atoms, 8 k-points, further k-points of its own for the field's response): 70 s on 16 vCPUs (AMD EPYC).", "Our DFT code, RPA@r²SCAN dielectric matrix at one q-point with its ground state (68 atoms, 1 k-point, 4,322 empty bands, 100 eV screening cutoff): 6.1 min on 16 vCPUs (AMD EPYC).", "Our DFT code, DD-RSH-CAM single point (68 atoms, 4 k-points): 4.2 min on 32 vCPUs (AMD EPYC).", "Our DFT code, DD-RSH-CAM's screened stand-in single point with band energies (68 atoms, 4 k-points, bands at 2 k-points): 6.2 min on 32 vCPUs (AMD EPYC).", "Our DFT code, r²SCAN single point (68 atoms, 8 k-points): 30 s on 4 vCPUs (Intel Xeon).", "Our DFT code, HSE06 single point with band energies (68 atoms, 4 k-points, bands at 2 k-points): 4.0 min on 32 vCPUs (AMD EPYC).", "Our DFT code, r²SCAN single point with band energies (68 atoms, 24 k-points, bands at 4 k-points): 24 s on 16 vCPUs (AMD EPYC).", "Our DFT code, r²SCAN DFPT Γ-point phonons, permittivity and Born charges with their ground state (68 atoms, 8 k-points, further k-points of its own for the field's response): 5.5 min on 16 vCPUs (AMD EPYC).", "pydefect, finite-size charge corrections, 17 runs: 1 to 4 s each on 4 vCPUs, summing to 42 s.", "Our DFT code, r²SCAN relaxation of a supercell's atoms, to compare its spins, 2 runs (67 atoms, 1 k-point): 87 s (2 steps) and 3.8 min (spin-polarised, 5 steps) on 4 vCPUs (Intel Xeon).", "Our DFT code, DD-RSH-CAM single point of a supercell, to compare its spins, 2 runs (67 atoms, 1 k-point): 3.1 min and 8.6 min (spin-polarised) on 4 vCPUs (Intel Xeon).", "Its runs, timed or not, include those on the perfect crystal, and the semilocal search for the defect's structures."]}}